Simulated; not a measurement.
{"formula": "TaCo4Ga3", "space_group": "I4/mmm", "property": "surface energy and work function", "of": {"face": "(0 0 1)", "termination": "half a plane of Ga, with 2 Co at 1.42 Å beneath it as cut"}, "method": {"name": "r²SCAN on a slab", "program": "dft", "known_error": "In our r²SCAN tests on four faces of Fe and Ni, work functions were 0.25 to 1.0 eV too low, and Fe's mean surface energy matched measurement; other magnets' are untested."}, "notes": ["The slab was started in the crystal's magnetic order, and no other was tried at the face.", "The surface stress is rough: in our test on one face of a metal, it went from 0.8 to 1.9 N/m with the mesh and the thickness.", "The moments are sizes, for each element's outermost atoms, however deep those lie. Each is within a sphere whose radius is about 0.4 of its atom's shortest bond, so a change in that bond at the face changes the value by that alone.", "The cut leaves half of one plane on each side, and a face that ends in a whole plane can have very different values.", "The slab is bare and stoichiometric. A learned potential (PET-OMat) chose its cut and starting positions, from which r²SCAN relaxed it. A reconstruction may have been missed, and no other thickness was tried.", "The values leave out spin–orbit coupling.", "The remaining notes are on the crystal's structure and ground state.", "r²SCAN puts the magnetic metals Cr, Fe and Co too low in energy beside many of their compounds, so one that has been made can seem unstable, most of all where that element is among its competing phases.", "r²SCAN can give a metal moments that are too large, or that the real one lacks, and can choose the wrong order."], "caution": "Some of these results are doubtful; see the notes after them.", "structure": {"cell": {"a": 4.113, "c": 11.63}, "sites": [["Ta", "2a", 0, 0, 0], ["Co", "8g", 0, 0.5, 0.1279], ["Ga", "2b", 0, 0, 0.5], ["Ga", "4e", 0, 0, 0.2502]], "relaxed_in": "r²SCAN", "starting_structure": "a calculated one from the Alexandria database", "slab": {"atoms": 16, "thickness_A": 11.6, "surface_cell": {"a": 4.11, "b": 4.11, "gamma": 90.0}}}, "values": {"surface_energy_J_per_m2": 2.33, "work_function_eV": 4.22, "tensile_surface_stress_averaged_over_directions_N_per_m": 1.0, "outer_atoms_move_out_from_slab_middle_A": {"Ga": -0.21}, "moment_within_spheres_of_topmost_atoms_μB": {"Co": 0.84}, "their_moment_within_spheres_in_the_crystal_μB": {"Co": 0.84}}, "ground_state": {"method": "r²SCAN", "program": "dft", "energy_above_hull_meV_per_atom": 15, "magnetic_order": "ferromagnetic"}, "notes_on_the_results": {"notes": ["Those differ slightly, which adds to the error of any difference between the runs, and can by itself fail a check.", "The cut breaks 47.3 Co–Ga (2.50 Å), 35.5 Ga–Ga (2.90 to 2.91 Å) and 11.8 Co–Co (2.84 Å) bonds per nm², for the two new faces together."]}, "run_times": {"this_property": ["The learned potential PET-OMat, first guess at the structure, which DFT may not use (8 atoms): 9 s on 4 vCPUs (Intel Xeon).", "The learned potential PET-OMat, screening and relaxations of candidate slabs, 3 runs (at most 96 atoms): from 36 s (1 face) to 2.2 min (14 faces) on 16 vCPUs (AMD EPYC), summing to 3.5 min.", "r²SCAN relaxation in a fixed cell, 3 runs (spin-polarised, cell with vacuum): from 19 s (16 atoms, 81 k-points, 4 steps) to 10 min (48 atoms, 30 k-points, 6 steps) on 16 vCPUs, summing to 12 min.", "r²SCAN single point, 8 runs (spin-polarised): from 27 s (16 atoms, 196 k-points, cell with vacuum) to 4.8 min (48 atoms, 63 k-points, cell with vacuum) on 16 vCPUs (AMD EPYC), summing to 16 min.", "r²SCAN relaxation in a fixed cell (24 atoms, 81 k-points, spin-polarised, cell with vacuum, 7 steps): 17 min on 16 vCPUs (AMD EPYC).", "Together these used 13 vCPU-hours.", "These runs were for 4 cuts of its faces together."]}}